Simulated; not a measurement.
{"formula": "SrGd2F8", "space_group": "C2/m", "property": "relaxed structure and formation energy", "method": {"name": "r²SCAN", "program": "dft", "known_error": "On oxides and halides in our tests, it missed measured formation enthalpies by 0.07 eV per atom and volumes by 1% on average. Its competing phases and elements may have used any of our builds. Put on one zero, their energies agreed within 0.13 meV per atom in nine of ten, but about one magnetic run in fifty ended in another state."}, "notes": ["A learned potential took the relaxation's first steps, and DFT finished it. No distortion of lower symmetry was looked for, except any that an order of spins or orbitals brings, so the crystal may be unstable against one.", "The hull is built from a list of measured and predicted phases of these elements, in the same method. Most of those were relaxed by a learned potential and then loosely by DFT, which in a few left the potential's cell as it was.", "A label such as F1 counts that element's sites, in the structure's order.", "Our list of phases has no other structure of this formula, so none was compared.", "The gap of a halide in r²SCAN is typically 25 to 35% too narrow, by our tests.", "r²SCAN can choose the wrong magnetic order, or give one to a crystal that really has none."], "caution": "Some of these results are doubtful; see the notes after them.", "values": {"formation_energy_eV_per_atom": -4.339, "energy_above_hull_meV_per_atom": 26, "cohesive_energy_eV_per_atom": 5.87, "band_gap_eV": 6.35, "gap_is_direct": true, "least_direct_gap_eV": 6.35, "density_g_per_cm3": 6.1, "volume_Å3_per_atom": 13.71, "magnetic_order": "antiferromagnetic", "kind_of_order_is_decided_in_this_method": false, "net_moment_μB_per_formula_unit": 0.0, "dimensions_of_bonding": 3, "is_polar": false, "nearest_neighbours_Å": {"Gd–F": 2.28, "Sr–F": 2.53}, "neighbours": {"Sr": "12 F at 2.53 to 2.87 Å [SrF₁₂ cuboctahedron]", "Gd": "8 F (2 at 2.28, 4 at 2.31 and 2 at 2.33 Å) [GdF₈ square antiprism]", "F1": "2 Gd at 2.28 Å (138° apart) and 1 Sr at 2.53 Å", "F2": "2 Gd at 2.31 Å (107° apart) and 1 Sr at 2.58 Å", "F3": "2 Gd at 2.31 and 2.33 Å (110° apart) and 2 Sr at 2.83 and 2.87 Å"}, "shortest_distances_of_other_pairs_Å": {"Gd–Gd": 3.7, "Sr–Gd": 3.96}, "lowest_mixture_of_other_formulas": [{"formula": "GdF3", "space_group": "Pnma", "share_of_atoms": 0.727, "formation_energy_eV_per_atom": -4.412, "structure_is_by_analogy": true}, {"formula": "SrF2", "space_group": "Fm-3m", "share_of_atoms": 0.273, "formation_energy_eV_per_atom": -4.24, "structure_is_from": "the Materials Project"}], "energy_above_that_mixture_meV_per_atom": 26}, "structure": {"cell": {"a": 6.989, "b": 10.38, "c": 4.256, "beta": 102.39}, "sites": [["Sr", "2a", 0, 0, 0], ["Gd", "4h", 0, 0.3217, 0.5], ["F", "4g", 0, 0.2433, 0], ["F", "4i", 0.3752, 0, 0.201], ["F", "8j", 0.1885, 0.1343, 0.5729]], "relaxed_in": "r²SCAN", "before_relaxation": {"source": "a calculated one, made by putting other elements into a structure from the Materials Project or the Crystallography Open Database and relaxing it with the learned potential PET-OMat", "space_group": "C2/m", "cell": {"a": 7.071, "b": 10.474, "c": 4.327, "beta": 101.65}, "sites": [["Sr", "2a", 0, 0, 0], ["Gd", "4h", 0, 0.3217, 0.5], ["F", "4g", 0, 0.2447, 0], ["F", "4i", 0.3763, 0, 0.2062], ["F", "8j", 0.188, 0.1353, 0.5728]]}}, "notes_on_the_results": {"notes": ["The lowest orders that were compared lie within 1 meV per magnetic atom of each other, so in this method the crystal would order only below about 10 K, if at all, unless other pairs of spins couple more strongly.", "Through its 12 F, Sr shares faces with 2 Sr and 4 Gd, edges with 4 Gd, and corners with 4 Gd. Through its 8 F, Gd shares faces with 2 Sr, edges with 2 Sr and 3 Gd, and corners with 2 Sr and 2 Gd.", "The formation energy is relative to fcc Sr (ferromagnetic in r²SCAN, unlike the real metal; the moments lower that metal by about 8 meV per Sr atom), ferromagnetic hcp Gd and F₂ molecules.", "The relaxed crystal is itself among the listed phases, one from OQMD.", "The magnetic order is undecided, since the lowest states are too close to rank with confidence.", "The gap depends on the order: in r²SCAN and on the same k-points, another state, with a net moment of 14.0 μB per formula unit, has a gap that is 0.11 eV narrower.", "The band gap is direct, at the zone-boundary point k = (0, 1, 0). The conduction bands are as low at the zone-boundary point k = (0, 1, 0.5), to within 0.01 eV. Here k is in the reciprocal axes of the conventional cell."]}, "run_times": {"relaxation_and_ground_state": ["The learned potential PET-OMat, first guess at the structure, which DFT may not use (11 atoms): 10 s on 4 vCPUs (AMD EPYC).", "r²SCAN single point, 8 runs (spin-polarised): from 9 s (11 atoms, 72 k-points, light settings) to 23 s (22 atoms, 36 k-points, light settings) on 4 vCPUs (Intel Xeon), summing to 2.0 min.", "r²SCAN single point, 10 runs (spin-polarised): from 5 s (22 atoms, 40 k-points, light settings) to 27 s (11 atoms, 270 k-points) on 16 vCPUs, summing to 2.0 min.", "r²SCAN relaxation (11 atoms, 72 k-points, spin-polarised, 5 steps): 11 s on 16 vCPUs (Intel Xeon).", "r²SCAN single point with band energies, 2 runs (11 atoms, 270 k-points, spin-polarised): 20 s (bands at 32 k-points) and 29 s (bands at 131 k-points) on 16 vCPUs (Intel Xeon).", "Together these used 56 vCPU-minutes."]}}